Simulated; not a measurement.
{"formula": "Zn4B6O13", "space_group": "I-43m", "property": "piezoelectric response", "method": {"name": "r²SCAN, from the Berry phases and stresses of strained cells, the Born charges and the vibrations at Γ, at 0 K", "program": "dft", "known_error": "In our tests of r²SCAN on three crystals like wurtzite, d₃₃ was 2 to 20% from the measured one, and a soft crystal's coefficients, or those whose electrons' and atoms' parts largely cancel, can be much further off."}, "notes": ["The coefficients are the independent ones of one domain, in Voigt's notation, with x along a and y in the plane of a and b. e is for a held strain, and d for a free crystal.", "The remaining notes are on the crystal's structure and ground state.", "The gap in r²SCAN is typically 20 to 30% too narrow, by our tests."], "values": {"largest_longitudinal_e_C_per_m2": 0.18, "largest_longitudinal_d_pC_per_N": 0.9, "largest_shear_d_pC_per_N": 1.5, "size_of_hydrostatic_d_pC_per_N": 0.0, "largest_longitudinal_g_mV_m_per_N": 13.6, "largest_thickness_coupling_k2_percent": 0.1, "largest_shear_thickness_coupling_k2_percent": 0.4, "largest_clamped_film_e31f_C_per_m2": 0.17, "largest_harvesting_figure_GPa": 0.5, "e_C_per_m2": {"e14": -0.16}, "d_pC_per_N": {"d14": -1.5}, "elastic_constants_GPa": {"C11": 316, "C12": 145, "C44": 102}}, "measured": ["Measured: C11 312.2 GPa (ultrasonic resonance).", "Measured: C12 137.6 GPa (ultrasonic resonance).", "Measured: C44 102.3 GPa (ultrasonic resonance)."], "structure": {"cell": {"a": 7.463}, "sites": [["Zn", "8c", 0.1527, 0.1527, 0.1527], ["B", "12d", 0.25, 0.5, 0], ["O", "2a", 0, 0, 0], ["O", "24g", 0.14, 0.14, 0.4151]], "relaxed_in": "r²SCAN", "starting_structure": "a measured one from the Crystallography Open Database"}, "ground_state": {"method": "r²SCAN", "program": "dft", "energy_above_hull_meV_per_atom": 0, "magnetic_order": "none"}, "notes_on_the_results": {"notes": ["The longitudinal e is largest in size along [111], at −0.18 C/m². Of that, −0.27 comes from the electrons with the atoms held, and +0.09 from the atoms' shifts, to which the vibration at 906 cm⁻¹ (51% B and 49% O, by kinetic energy) gives +0.45.", "A plate's most nearly longitudinal thickness vibration has a coupling k² of up to 0.1%, with the plate's normal along [111]. Along it, the static permittivity with the cell held is 7.3, and the stiffness against stretching is 338 GPa. A shear thickness vibration's k² is up to 0.4%, with the normal along [110].", "In a film that its substrate holds in the plane, the transverse coefficient e₃₁,f, which is the charge on its faces for a stretch in the plane, is up to 0.17 C/m² in size, with the film's normal along (x, y, z) = (0.47, 0.47, 0.74). The harvesting figure e₃₁,f²/ε is up to 0.5 GPa, with the normal along (x, y, z) = (0.47, 0.47, 0.74), where the film's relative permittivity is 7.3.", "In size, the largest longitudinal d is 0.9 pC/N, along [111]. The largest voltage coefficient g of a plate with electrodes on its faces, which is d over the free crystal's permittivity, both along its normal, is 13.6 mV m/N, along [111]. The largest shear coefficient of any cut is 1.5 pC/N in size, with the field along [001], and the shear in the plane normal to the field. The crystal isn't polar, so an equal pressure on all sides gives no polarisation."]}, "run_times": {"this_property": ["r²SCAN DFPT Γ-point phonons, permittivity and Born charges with their ground state (23 atoms, 4×4×4 k-mesh): 1.8 min on 16 vCPUs (AMD EPYC).", "r²SCAN single point with Berry-phase polarisation, 3 runs (23 atoms, 4×4×4 k-mesh): 11 to 43 s each on 4 vCPUs (AMD EPYC), summing to 96 s.", "Together these used 35 vCPU-minutes."]}}